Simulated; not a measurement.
{"title": "The residual resistivity of CoSi2 (fluorite) with Co on sites of Si, 5.8 for each 100 of all its sites, which is 9% of its Si sites", "composition, at.%": {"Co": 39.1, "Si": 60.9}, "the perfect crystal": "CoSi2 (fluorite), Fm-3m (225)", "series": ["The residual resistivity of CoSi2 (fluorite) with Co on sites of Si", "The residual resistivity of CoSi2 (fluorite) with defects, about 6 for each 100 of all the crystal's sites", "The residual resistivity of silicides with the other element on sites of Si, about 6 for each 100 of all the crystal's sites"], "method": "The Kubo–Greenwood formula, summed by our own script on the levels and velocities of plane-wave PAW DFT in VASP 6.6.1, in PBEsol, r²SCAN and LDA, all on structures that PBEsol relaxed at 400 eV on 2×2×2 k-points. Each method has one self-consistent run on each cell, on 8 other inequivalent k-points, at 400 eV, with a Gaussian smearing of 0.1 eV and the PBE PAW datasets Si and Co. The moments are collinear and began parallel, but were free to turn over, and no other magnetic order was tried. Each spin's resistivity is fitted alone, and the two are combined in parallel, as if no spin flipped. PBEsol comes first, since r²SCAN tends to overestimate metals' moments. Since weak moments are easily lost, each run's charge first settled without spin, and moments of 0.8 μB on each Co then had 20 steps of plain mixing, before Pulay's. The atoms' relaxation lacked that care, and may have had smaller moments or none. The perfect crystal was run without spin. A periodic cell conducts perfectly by itself, so each one's conductivity, as a mean over directions, was summed with an added scattering rate η of 0.1 to 0.5 eV (a Lorentzian's half width), and fitted to 1/(ρ + aη) + cη. The result is the cells' mean ρ, and the extrapolation is our own. The atoms are at rest, so it leaves out phonons, as well as grain boundaries, surfaces, spin–orbit coupling and localisation beyond the cell.", "structures found by": "Three supercells of different shapes each had 69 Co and 138 Si sites. In each, 12 random Si atoms were replaced by Co. Each cell was shaken and relaxed on the learned potential PET-MAD, and PBEsol then relaxed its atoms and its cell. The disorder is frozen in, and wasn't annealed. We didn't calculate whether the crystal would hold so much, or would hold it in this form, so a real film may instead have other defects, clusters or a second phase.", "our tests": "We compared about 680 of our results with about 3 defects for each 100 sites, in PBEsol, with the dilute limit by another method and program, which they needn't match exactly. In hosts with ample carriers, about 530 defects with no spin gave a median of 0.99 times that limit, with four fifths between 0.78 and 1.22 times, and all between 0.3 and 2.5. Another 70 weak scatterers, whose limit is under 5 µΩ·cm, gave 0.8 to 2.3 times, and 34 that were run with spin 0.2 to 1.9. In semimetals and other hosts with few carriers, 46 gave 0.1 to 3.3 times. That leaves out the cases that we call unresolved and ten whose guests lay in another place, and no larger amount was compared. The functionals share these errors, so their spread is no bound on them.", "lab check": "This method narrowly passed its lab check on crystals. r²SCAN (or PBEsol, for three with moments) was off by a factor of 1.32 on average, where our limit for passing is 1.35, against the measured residual resistivities of 21 crystals with 2 to 26% of vacancies or solutes. It gave 0.6 to 1.3 times the measured value, but 3.5 times for one nitride whose perfect crystal is unstable. It put in the right order all ten pairs that differ only in amount, and whose measured values differ by over 20%. None had interstitials or exchanged atoms, and none was of NiAl, TiN, Ru, Mo, Rh or Ir.", "doubts": ["Its moments began parallel, and its electrons' spins never flip. Unaligned moments or spin–orbit coupling could raise the value. r²SCAN tends to overestimate metals' moments."], "results": {"PBEsol": {"the residual resistivity, in µΩ·cm": 123, "the same from each cell alone, µΩ·cm": [113, 108, 147], "the same from η of 0.2 to 0.6 eV, µΩ·cm": 125, "the same for each spin alone, along the starting moments and against them, as a mean over the cells with spin, µΩ·cm": [210, 300], "the same for the perfect crystal, which should give zero, µΩ·cm": 0.4, "states at the Fermi level, per eV and atom": 0.47, "the perfect crystal's states there": 0.34, "mean and largest size of an atom's moment, μB": [0.06, 1.24], "each cell's net moment and the sum of its atoms' moments' sizes, μB": [[13.4, 14.2], [13.1, 13.8], [11.2]]}, "r²SCAN": {"the residual resistivity, in µΩ·cm": 101, "the same from each cell alone, µΩ·cm": [91.7, 88.4, 122], "the same from η of 0.2 to 0.6 eV, µΩ·cm": 103, "the same for each spin alone, along the starting moments and against them, as a mean over the cells with spin, µΩ·cm": [150, 300], "the same for the perfect crystal, which should give zero, µΩ·cm": 0.3, "states at the Fermi level, per eV and atom": 0.37, "the perfect crystal's states there": 0.31, "mean and largest size of an atom's moment, μB": [0.16, 1.86], "each cell's net moment and the sum of its atoms' moments' sizes, μB": [[29.2, 33.2], [30.1, 34.2], [27.0, 30.7]]}, "LDA": {"the residual resistivity, in µΩ·cm": 123, "the same from each cell alone, µΩ·cm": [114, 108, 148], "the same from η of 0.2 to 0.6 eV, µΩ·cm": 125, "the same for each spin alone, along the starting moments and against them, as a mean over the cells with spin, µΩ·cm": [220, 280], "the same for the perfect crystal, which should give zero, µΩ·cm": 0.4, "states at the Fermi level, per eV and atom": 0.48, "the perfect crystal's states there": 0.34, "mean and largest size of an atom's moment, μB": [0.03, 0.93], "each cell's net moment and the sum of its atoms' moments' sizes, μB": [[7.1, 7.4]]}}, "the methods' range, as % of their mean": 19, "the resistivity over the number of defects for each 100 of all the sites, µΩ·cm": {"PBEsol": 21, "r²SCAN": 17, "LDA": 21}, "each element's rough share of the states at the Fermi level within the atoms' spheres, in PBEsol, %": {"Co": 87, "Si": 13}, "the relaxed cells, in PBEsol": {"density, g/cm³": 5.37, "the perfect crystal's density, g/cm³": 5.09, "swelling over the perfect crystal with as many sites, % by volume (unsure by 0.5 points or more)": -0.7, "the largest principal strain of any cell against the perfect crystal, at equal volumes, % (unsure by up to 2 points)": 0.3, "rms move of the atoms from their sites, Å": 0.02, "shortest and typical distance from an atom of the first element to the nearest of the second, Å": {"Co–Co": [2.25, 2.29], "Co–Si": [2.25, 2.28], "Si–Si": [2.61, 2.64]}}, "the first cell": {"vectors, Å": [[5.314, -7.947, 7.962], [-10.609, -7.939, -2.658], [7.953, -7.944, -10.602]], "atoms, Å": [["Si", 1.35, -14.55, -9.29], ["Si", 3.98, -11.91, -6.62], ["Si", 3.97, -11.91, -9.3], ["Si", 6.64, -9.28, -6.64], ["Si", 6.6, -9.28, -9.29], ["Si", -1.33, -14.55, -9.3], ["Si", 1.33, -17.21, -6.63], ["Si", 3.97, -14.56, -3.96], ["Si", 3.98, -14.55, -6.63], ["Si", 6.64, -11.93, -3.98], ["Si", 6.62, -11.91, -6.61], ["Si", -1.33, -17.21, -6.63], ["Si", -1.33, -17.2, -9.28], ["Si", 1.31, -14.55, -6.65], ["Si", 3.98, -17.21, -3.98], ["Si", 6.62, -14.58, -1.3], ["Si", 6.63, -14.56, -3.96], ["Si", 9.28, -11.92, -1.33], ["Si", 9.28, -11.92, -3.96], ["Si", 1.33, -17.21, -3.98], ["Si", 6.65, -17.2, -1.32], ["Si", 3.97, -6.63, -6.62], ["Si", 9.29, -14.57, -1.32], ["Si", 1.33, -19.87, -3.96], ["Si", 3.98, -17.23, -1.3], ["Si", 1.32, -9.27, -6.63], ["Si", -1.32, -14.56, -6.63], ["Si", 1.32, -11.9, -3.98], ["Si", 1.34, -11.92, -6.62], ["Si", 3.98, -9.26, -3.97], ["Si", 3.98, -9.27, -6.62], ["Si", -3.98, -14.56, -6.63], ["Si", -3.98, -14.55, -9.3], ["Si", -1.33, -11.89, -6.65], ["Si", 1.33, -14.57, -3.97], ["Si", 3.98, -11.93, -1.32], ["Si", 3.99, -11.92, -3.97], ["Si", 6.63, -9.27, -1.31], ["Si", 6.64, -9.27, -3.97], ["Si", -1.32, -14.56, -3.98], ["Si", 1.32, -17.23, -1.31], ["Si", 4.0, -14.56, 1.35], ["Si", 3.98, -14.55, -1.31], ["Si", 6.65, -11.91, 1.35], ["Si", 6.63, -11.92, -1.31], ["Si", -1.34, -17.22, -1.3], ["Si", -1.31, -17.23, -3.95], ["Si", 1.32, -14.58, -1.3], ["Si", 6.64, -14.57, 1.32], ["Si", -6.66, -11.89, -6.64], ["Si", 9.3, -11.92, 1.32], ["Si", -3.99, -9.27, -6.63], ["Si", -3.99, -11.91, -6.64], ["Si", -1.32, -9.27, -3.99], ["Si", 1.34, -6.6, -3.97], ["Si", -1.32, -11.92, -3.97], ["Si", 1.32, -9.28, -1.3], ["Si", 1.34, -9.28, -3.97], ["Si", 3.96, -6.63, -1.31], ["Si", 4.0, -6.61, -3.99], ["Si", -3.99, -11.9, -4.0], ["Si", -1.32, -14.56, -1.33], ["Si", 1.31, -11.89, 1.37], ["Si", 1.33, -11.92, -1.33], ["Si", 3.96, -9.28, 1.35], ["Si", 3.99, -9.26, -1.32], ["Si", -3.95, -14.54, -1.31], ["Si", -3.97, -14.55, -3.98], ["Si", -1.31, -11.9, -1.31], ["Si", 1.32, -14.56, 1.35], ["Si", 3.97, -11.92, 3.98], ["Si", 3.99, -11.94, 1.33], ["Si", 6.66, -9.29, 3.98], ["Si", 6.62, -9.27, 1.31], ["Si", -1.32, -14.56, 1.33], ["Si", -6.65, -9.28, -3.98], ["Si", -3.98, -9.25, -3.97], ["Si", -1.29, -6.6, -1.31], ["Si", -1.35, -6.62, -3.97], ["Si", 1.34, -3.97, -1.32], ["Si", -3.98, -11.92, -1.34], ["Si", -1.3, -9.27, 1.33], ["Si", -1.32, -9.26, -1.35], ["Si", 1.33, -6.62, 1.36], ["Si", 1.33, -6.63, -1.32], ["Si", -6.64, -11.92, -1.31], ["Si", -6.62, -11.92, -3.97], ["Si", -3.99, -9.25, -1.34], ["Si", 1.31, -9.29, 3.94], ["Si", 3.97, -6.62, 3.98], ["Si", 4.01, -6.63, 1.33], ["Si", -3.98, -11.91, 1.33], ["Si", -1.31, -14.56, 3.99], ["Si", 3.99, -9.27, 6.61], ["Si", 4.01, -9.28, 4.0], ["Si", -3.96, -14.58, 3.97], ["Si", -3.98, -14.57, 1.33], ["Si", -1.29, -11.9, 3.95], ["Si", -9.28, -9.26, -3.97], ["Si", -6.64, -6.62, -1.33], ["Si", -6.6, -9.24, -1.36], ["Si", 3.97, -14.56, -9.28], ["Si", -3.95, -6.59, -1.36], ["Si", 6.65, -11.91, -9.27], ["Si", -1.35, -3.99, -1.33], ["Si", -9.28, -9.26, -1.32], ["Si", -3.98, -9.26, 1.33], ["Si", 6.64, -14.56, -6.64], ["Si", -1.35, -6.62, 1.32], ["Si", 9.29, -11.93, -6.65], ["Si", 1.32, -17.2, -9.28], ["Si", 3.98, -19.86, -6.62], ["Si", 6.61, -17.22, -3.96], ["Si", -1.36, -9.26, 3.99], ["Si", 9.29, -14.57, -3.98], ["Si", 1.32, -19.85, -6.62], ["Si", -6.59, -11.91, 1.33], ["Si", 3.98, -17.22, -6.64], ["Si", 6.67, -19.84, -3.99], ["Si", 3.98, -9.26, -9.27], ["Si", 9.28, -17.23, -3.97], ["Si", 11.95, -14.57, -1.32], ["Si", 11.95, -14.59, -3.96], ["Si", 3.98, -19.87, -3.97], ["Si", -1.34, -14.56, -11.94], ["Si", 1.31, -11.91, -9.28], ["Co", 0.01, -15.88, -10.61], ["Co", 2.66, -13.22, -10.63], ["Co", 5.29, -10.61, -10.63], ["Co", -0.01, -18.54, -7.97], ["Co", 2.65, -15.88, -7.95], ["Co", 5.3, -13.23, -7.96], ["Co", 7.97, -10.61, -7.97], ["Co", 2.65, -18.54, -5.29], ["Co", 5.3, -15.87, -5.3], ["Co", 7.98, -13.26, -5.33], ["Co", 5.29, -18.56, -2.63], ["Co", 7.96, -15.89, -2.65], ["Co", 1.38, -19.84, -1.3], ["Co", 10.61, -13.25, -2.65], ["Co", -2.66, -13.24, -10.61], ["Co", -1.37, -11.9, -9.28], ["Co", -2.66, -15.87, -7.96], ["Co", -0.02, -13.21, -7.98], ["Co", 2.64, -10.59, -7.96], ["Co", 5.3, -7.94, -7.95], ["Co", 0.0, -15.89, -5.3], ["Co", 2.65, -13.24, -5.3], ["Co", 5.31, -10.59, -5.29], ["Co", 0.03, -18.56, -2.63], ["Co", 2.65, -15.9, -2.62], ["Co", 5.31, -13.25, -2.64], ["Co", 7.96, -10.59, -2.64], ["Co", 5.28, -15.91, 0.04], ["Co", 7.96, -13.25, 0.01], ["Co", -5.29, -13.21, -7.98], ["Co", -2.65, -10.56, -7.92], ["Co", -1.35, -9.26, -6.61], ["Co", -2.64, -13.22, -5.31], ["Co", -0.01, -10.58, -5.32], ["Co", 2.64, -7.94, -5.3], ["Co", -2.65, -15.88, -2.64], ["Co", 0.01, -13.24, -2.64], ["Co", 2.66, -10.59, -2.64], ["Co", 5.31, -7.93, -2.64], ["Co", -0.02, -15.91, 0.02], ["Co", 2.64, -13.24, 0.03], ["Co", 5.3, -10.6, 0.02], ["Co", 5.33, -13.24, 2.68], ["Co", 1.33, -3.98, -3.97], ["Co", 7.96, -10.6, 2.66], ["Co", -1.33, -17.22, 1.33], ["Co", -3.96, -6.57, -4.0], ["Co", -5.33, -10.58, -5.31], ["Co", -2.66, -7.94, -5.31], ["Co", -5.31, -13.24, -2.66], ["Co", -2.65, -10.59, -2.65], ["Co", 0.01, -7.94, -2.66], ["Co", 2.65, -5.28, -2.65], ["Co", -2.63, -13.21, 0.02], ["Co", -1.3, -11.91, 1.34], ["Co", 0.01, -10.58, 0.01], ["Co", 1.32, -9.28, 1.36], ["Co", 2.63, -7.96, 0.04], ["Co", -2.63, -15.9, 2.64], ["Co", -3.98, -3.97, -1.39], ["Co", -0.01, -13.25, 2.64], ["Co", 1.32, -11.94, 4.01], ["Co", 2.66, -10.6, 2.67], ["Co", 5.31, -7.96, 2.66], ["Co", 5.33, -10.62, 5.3], ["Co", -7.96, -10.6, -2.63], ["Co", -5.28, -7.9, -2.69], ["Co", -2.61, -5.31, -2.65], ["Co", -5.29, -10.58, -0.01], ["Co", -2.65, -7.94, -0.01], ["Co", 0.02, -5.28, 0.02], ["Co", 1.34, -3.99, 1.34], ["Co", -5.3, -13.25, 2.66], ["Co", -2.64, -10.6, 2.63], ["Co", 0.0, -7.93, 2.65], ["Co", 1.34, -6.63, 3.96], ["Co", 2.67, -5.31, 2.66], ["Co", -2.63, -13.22, 5.3], ["Co", -0.01, -10.56, 5.3], ["Co", 2.64, -7.95, 5.27], ["Co", 0.0, -0.02, -0.01]]}, "run_times": ["relaxations with the learned potential PET-MAD, and not DFT, 4 runs (207 atoms): 38 to 48 s each on 4 vCPUs (AMD EPYC).", "PBEsol test for moments, in VASP, 4 runs (207 atoms): 1,795 to 2,336 s each on 32 vCPUs (AMD EPYC, Intel Xeon).", "PBEsol relaxation, in VASP, 6 runs (207 atoms): 724 to 14,736 s each on 32 vCPUs (AMD EPYC).", "r²SCAN single point with optical matrix elements, in VASP, 6 runs (207 atoms): 1,661 to 21,910 s each on 32 vCPUs (AMD EPYC, Intel Xeon).", "PBEsol single point with optical matrix elements, in VASP, 6 runs (207 atoms): 1,045 to 14,759 s each on 32 vCPUs (AMD EPYC, Intel Xeon).", "LDA single point with optical matrix elements, in VASP, 6 runs (207 atoms): 1,240 to 6,386 s each on 32 vCPUs (AMD EPYC, Intel Xeon)."]}